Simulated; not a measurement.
{"formula": "Tl4Pa3SbO12", "space_group": "Im-3m", "property": "electric field gradients and quadrupole couplings", "method": {"name": "r²SCAN", "program": "dft", "known_error": "In our tests on 74 crystals, 83 quadrupole couplings of various elements lay typically 10% from the measured ones, and within 25% four times in five, though small ones can be far off."}, "notes": ["The gradients are for atoms at rest. Vzz is the tensor's principal value of largest size. A coupling is the size of eQVzz/h, for the isotope's tabulated quadrupole moment Q (Stone, IAEA, INDC(NDS)-0833, 2021). A site's number counts its element's sites in the structure's order. The gradients are calculated with harder PAW data than usual, which can change the gradients at elements other than Pa by about a tenth.", "Spin–orbit coupling is left out, which can move the gradients at and beside Tl, Pa and Sb. In our tests it moved some heavy elements' by next to nothing, and Bi's in Bi₂Se₃ by over half.", "The remaining notes are on the crystal's structure and ground state.", "Few compounds of Pa have been made, so a missing competing phase is likelier than usual.", "Where empty 5f levels set the gap, that in r²SCAN can be far narrower than a hybrid functional's, and we haven't tested it against measurement.", "With spin–orbit coupling a gap in r²SCAN is usually too narrow, so it needn't be nearer the real one than the gap without."], "structure": {"cell": {"a": 8.587}, "sites": [["Tl", "8c", 0.25, 0.25, 0.25], ["Pa", "6b", 0, 0.5, 0.5], ["Sb", "2a", 0, 0, 0], ["O", "12d", 0.25, 0, 0.5], ["O", "12e", 0.2378, 0, 0]], "relaxed_in": "r²SCAN", "starting_structure": "a calculated one from the Alexandria database"}, "values": {"sites": {"Tl": {"Vzz_1e21_V_per_m2": -3.77, "asymmetry": 0.0}, "Pa": {"Vzz_1e21_V_per_m2": 19.3, "asymmetry": 0.0, "Vzz_axis": "along ⟨100⟩ (towards a neighbouring O)"}, "Sb": {"Vzz_1e21_V_per_m2": 0.0}, "O1": {"Vzz_1e21_V_per_m2": -0.049, "asymmetry": 0.0, "isotope": "17O", "quadrupole_coupling_size_MHz": 0.03, "highest_NQR_line_MHz": 0.009}, "O2": {"Vzz_1e21_V_per_m2": 8.38, "asymmetry": 0.0, "isotope": "17O", "quadrupole_coupling_size_MHz": 5.19, "highest_NQR_line_MHz": 1.56}}}, "ground_state": {"method": "r²SCAN", "program": "dft", "energy_above_hull_meV_per_atom": 34, "magnetic_order": "none"}, "notes_on_the_results": {"notes": ["Among the atoms of Pa, Vzz lies along 3 different directions."]}, "run_times": {"this_property": ["r²SCAN single point with electric field gradients (20 atoms, 5×5×5 k-mesh, 800 eV cutoff): 95 s on 4 vCPUs (Intel Xeon)."]}}